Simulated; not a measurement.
{"formula": "AlN", "space_group": "Fm-3m", "property": "band gap", "method": {"name": "HSE06, without phonons or spin–orbit coupling, but for the values that name the coupling", "program": "dft"}, "notes": ["The remaining notes are on the crystal's structure and ground state.", "A real form can lie above another if it is made at high pressure or temperature. DFT can also misrank two forms, as r²SCAN puts rutile above anatase, and hcp Co above bcc."], "caution": "The crystal's structure or ground state is in some doubt; see the notes after the results.", "values": {"band_gap_eV": 6.08, "gap_type": "indirect", "valence_top_at": "Γ", "conduction_bottom_at": "X", "least_direct_gap_eV": 7.27, "least_direct_gap_at": "Γ", "band_gap_with_spin_orbit_eV": 6.07}, "measured": ["Measured on AlN (adamantine, P63mc): band gap 6.2 eV (300 K).", "Measured on AlN (hexagonal): band gap 6.2 eV (300 K, direct).", "Measured on AlN (wurtzite, P63mc): band gap 6.0 eV (300 K).", "Measured on AlN (F-43m): smallest direct gap 5.93 eV (film, spectroscopic ellipsometry)."], "structure": {"cell": {"a": 4.038}, "sites": [["Al", "4a", 0, 0, 0], ["N", "4b", 0.5, 0.5, 0.5]], "relaxed_in": "r²SCAN", "starting_structure": "a calculated one from the Materials Project"}, "ground_state": {"method": "r²SCAN", "program": "dft", "energy_above_hull_meV_per_atom": 168, "band_gap_eV": 5.52, "magnetic_order": "none"}, "notes_on_the_results": {"notes": ["The gap with spin–orbit coupling is HSE06's, less the 0.01 eV that the coupling takes from the gap in r²SCAN on this structure.", "The remaining notes are on the crystal's structure and ground state.", "The crystal lies 168 meV per atom above another structure of this formula, a measured one (COD 9008860) in space group P6_3mc."], "on_the_method": {"known_error": "In our tests on 19 crystals other than halides to which it gave over 6 eV, HSE06 missed the measured gap, mostly an edge of absorption, by 0.65 eV on average, and was usually too narrow."}}, "run_times": {"this_property": ["HSE06 single point with band energies (2 atoms, 7×7×7 k-mesh, bands at 1 k-point): 2 s on 16 vCPUs (AMD EPYC).", "r²SCAN+SOC single point with band energies (2 atoms, 8×8×8 k-mesh, with a search for the band edges): 3 s on 4 vCPUs (Intel Xeon).", "Together these used 44 vCPU-seconds.", "Of these, the runs added for a study of the band edges with spin–orbit coupling used 12 vCPU-seconds."]}}